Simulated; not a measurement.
{"material": "Si₀.₄₃₇₅Ge₀.₅₆₂₅/Si₀.₈₇₅Sn₀.₁₂₅ on Ge(001)", "family": "junctions of silicon, germanium and tin", "design": {"substrate": "Ge", "face": "001", "first": "Si0.4375Ge0.5625", "second": "Si0.875Sn0.125"}, "junction": "Si₀.₄₃₇₅Ge₀.₅₆₂₅/Si₀.₈₇₅Sn₀.₁₂₅ on Ge(001)", "substrate": "Ge", "face": "001", "method": "VASP 6.6.1, with our DFT code for larger cells. Each layer is strained to the substrate's lattice and relaxed in r²SCAN+rVV10. Its band edges are HSE06's, plus the shift that spin–orbit coupling gives the valence edge in r²SCAN. A superlattice of the two, relaxed in r²SCAN, lines them up. An alloy's conduction edge is the centre of its lowest unfolded valley. An alloy's valence edge comes from the centre of its cell's three top levels, split again by the standard three-band formula, with its parents' calculated splitting under this strain and the cell's own strength of spin–orbit coupling. For both layers, our DFT code then relaxed the small cell and several random ones of 256 atoms in r²SCAN+rVV10, under the same strain, and calculated their levels in HSE06. The random cells' mean edges take the place of the small cell's. They are lined up with that cell by the mean potential at their atoms. The two programs' energies are matched at the small cell's highest filled and lowest empty levels, and our DFT code's unfolded weights are scaled to match VASP's in the small cell. The superlattice, the spin–orbit shift and the structures that are shown are the small cell's. In each random cell, the top levels that the strain leaves within 0.1 eV of the highest are averaged and split again, and a valley's centre leaves out levels over 1 eV above its median.", "check_against_measurements": {"summary": "Against 19 measured junctions on (001), the barrier for holes missed by 0.10 eV on average, which passed narrowly. Most were measured by only one laboratory each, 17 have pure silicon as one side, and only three differ in tin, by up to 10%. The four barriers for electrons all join silicon to alloys with at most 35% germanium, so those in germanium-rich or tin alloys are unchecked, as are junctions of germanium with its tin alloys, the (110) face and the gaps.", "properties": {"barrier for holes": {"bar": "met", "least_change_taken_as_resolved": "0.2 eV"}, "barrier for electrons": {"bar": "missed, with only four measured junctions against the six needed, though those were 0.05 eV off on average", "least_change_taken_as_resolved": "0.2 eV"}}}, "limits": "The atoms are at rest and the interfaces abrupt. Each layer is taken as coherent and uniform, whether or not it could be grown so. This method's gaps are mostly too small, by up to about 0.3 eV in cubic III–V compounds, 0.5 in cubic II–VI ones and 0.9 in ZnO, so it can close a narrow gap that is really open. The random cells' standard errors are only from the scatter between them, and their edges aren't known to have converged with their size. A widely spread valley's centre is only a rough stand-in for a band edge, since real states lie below it. It depends a little on how the two programs' energies are matched, and on how far up its levels are counted. Alloys of very unlike anions can have partly localised states above their valence edge. The check against measurements was made without the larger cells, so it doesn't test that step.", "definition": "A barrier is the step in energy that a carrier meets in passing from the first layer into the second, as the mean of the superlattice's two interfaces. For electrons it is the second layer's conduction edge less the first's, and for holes the first layer's valence edge less the second's.", "barriers_eV": {"HSE06": {"electrons": -0.189, "holes": 0.222}, "HSE06 with spin–orbit coupling": {"electrons": -0.189, "holes": 0.219}}, "alignment_as_calculated": "of type II, with electrons in the second layer and holes in the first, whose edges lie 0.51 eV apart, though its smaller barrier is near enough to zero for the method's error to change the type", "first_layer": {"material": "Si0.4375Ge0.5625", "cell": "one special quasirandom structure of 32 atoms, and 4 random cells of 256 for its edges", "unstrained_a_by_Vegards_law_A": 5.555, "mean_strain_in_plane_percent": 1.71, "strain_along_growth_axis_percent": -1.52, "mean_tensile_stress_in_plane_GPa": 2.9, "mean_bond_lengths_A": {"Ge–Ge": 2.457, "Si–Ge": 2.416, "Si–Si": 2.376}, "band_gap_eV": {"HSE06": 0.727, "HSE06 with spin–orbit coupling": 0.703}, "standard_errors_of_the_random_cells_mean_eV": {"valence_edge": 0.001, "conduction_edge": 0.001, "gap": 0.002}, "HSE06_valleys_above_conduction_edge_eV": {"Δ": [0.28, 0.28, 0.0], "X": [0.4, 0.4, 0.18], "L": [0.38, 0.38, 0.38, 0.38], "Γ": [1.15]}, "splitting_of_top_two_valence_bands_from_its_parents_under_this_strain_eV": 0.185, "small_cells_own_highest_level_above_the_valence_edge_eV": -0.017, "structure_before_relaxing": {"cell_A": [[7.99, 0.0, 0.0], [0.0, 7.99, 0.0], [0.0, 0.0, 10.934]], "symbols": ["Si", "Ge", "Ge", "Si", "Si", "Si", "Ge", "Si", "Ge", "Ge", "Si", "Si", "Ge", "Ge", "Si", "Ge", "Ge", "Si", "Ge", "Si", "Ge", "Si", "Ge", "Ge", "Ge", "Ge", "Si", "Ge", "Ge", "Si", "Si", "Ge"], "positions_A": [[0.0, 0.0, 0.683], [1.998, 0.0, 2.05], [1.998, 1.998, 3.417], [0.0, 1.998, 4.784], [0.0, 0.0, 6.151], [1.998, 0.0, 7.517], [1.998, 1.998, 8.884], [0.0, 1.998, 10.251], [0.0, 3.995, 0.683], [1.998, 3.995, 2.05], [1.998, 5.993, 3.417], [0.0, 5.993, 4.784], [0.0, 3.995, 6.151], [1.998, 3.995, 7.517], [1.998, 5.993, 8.884], [0.0, 5.993, 10.251], [3.995, 0.0, 0.683], [5.993, 0.0, 2.05], [5.993, 1.998, 3.417], [3.995, 1.998, 4.784], [3.995, 0.0, 6.151], [5.993, 0.0, 7.517], [5.993, 1.998, 8.884], [3.995, 1.998, 10.251], [3.995, 3.995, 0.683], [5.993, 3.995, 2.05], [5.993, 5.993, 3.417], [3.995, 5.993, 4.784], [3.995, 3.995, 6.151], [5.993, 3.995, 7.517], [5.993, 5.993, 8.884], [3.995, 5.993, 10.251]]}, "structure_after_relaxing": {"cell_A": [[7.99, 0.0, 0.0], [0.0, 7.99, 0.0], [0.0, 0.0, 10.941]], "symbols": ["Si", "Ge", "Ge", "Si", "Si", "Si", "Ge", "Si", "Ge", "Ge", "Si", "Si", "Ge", "Ge", "Si", "Ge", "Ge", "Si", "Ge", "Si", "Ge", "Si", "Ge", "Ge", "Ge", "Ge", "Si", "Ge", "Ge", "Si", "Si", "Ge"], "positions_A": [[-0.03, 0.013, 0.684], [1.964, -0.023, 2.058], [1.991, 1.989, 3.477], [-0.008, 1.966, 4.831], [-0.001, -0.014, 6.154], [1.965, -0.022, 7.505], [1.959, 1.958, 8.893], [-0.009, 1.964, 10.279], [-0.0, 3.979, 0.656], [1.984, 4.018, 2.086], [1.961, 6.002, 3.445], [-0.006, 6.027, 4.776], [-0.031, 4.01, 6.126], [1.984, 4.017, 7.532], [1.988, 6.03, 8.861], [-0.009, 6.027, 10.222], [4.026, -0.017, 0.711], [6.027, -0.022, 2.057], [6.001, 1.959, 3.448], [4.003, 1.985, 4.806], [3.995, 0.015, 6.182], [6.025, -0.023, 7.503], [6.032, 1.989, 8.862], [4.004, 1.985, 10.254], [3.995, 4.013, 0.684], [6.006, 4.019, 2.084], [6.031, 6.03, 3.418], [4.003, 6.006, 4.749], [4.025, 3.98, 6.154], [6.006, 4.017, 7.529], [6.002, 6.0, 8.833], [4.002, 6.007, 10.192]]}}, "second_layer": {"material": "Si0.875Sn0.125", "cell": "one special quasirandom structure of 32 atoms, and 4 random cells of 256 for its edges", "unstrained_a_by_Vegards_law_A": 5.569, "mean_strain_in_plane_percent": 1.45, "strain_along_growth_axis_percent": -1.25, "mean_tensile_stress_in_plane_GPa": 2.4, "mean_bond_lengths_A": {"Si–Si": 2.387, "Si–Sn": 2.549, "Sn–Sn": 2.704}, "band_gap_eV": {"HSE06": 0.76, "HSE06 with spin–orbit coupling": 0.733}, "standard_errors_of_the_random_cells_mean_eV": {"valence_edge": 0.008, "conduction_edge": 0.003, "gap": 0.007}, "HSE06_valleys_above_conduction_edge_eV": {"Δ": [0.23, 0.23, 0.0], "X": [0.34, 0.34, 0.15], "L": [0.81, 0.81, 0.81, 0.81], "Γ": [1.9]}, "splitting_of_top_two_valence_bands_from_its_parents_under_this_strain_eV": 0.15, "small_cells_own_highest_level_above_the_valence_edge_eV": 0.033, "structure_before_relaxing": {"cell_A": [[7.99, 0.0, 0.0], [0.0, 7.99, 0.0], [0.0, 0.0, 10.988]], "symbols": ["Si", "Si", "Si", "Si", "Si", "Si", "Si", "Si", "Si", "Si", "Si", "Si", "Si", "Si", "Si", "Si", "Si", "Si", "Si", "Sn", "Si", "Sn", "Si", "Sn", "Si", "Si", "Si", "Si", "Si", "Si", "Sn", "Si"], "positions_A": [[0.0, 0.0, 0.687], [1.998, 0.0, 2.06], [1.998, 1.998, 3.434], [0.0, 1.998, 4.807], [0.0, 0.0, 6.181], [1.998, 0.0, 7.554], [1.998, 1.998, 8.928], [0.0, 1.998, 10.301], [0.0, 3.995, 0.687], [1.998, 3.995, 2.06], [1.998, 5.993, 3.434], [0.0, 5.993, 4.807], [0.0, 3.995, 6.181], [1.998, 3.995, 7.554], [1.998, 5.993, 8.928], [0.0, 5.993, 10.301], [3.995, 0.0, 0.687], [5.993, 0.0, 2.06], [5.993, 1.998, 3.434], [3.995, 1.998, 4.807], [3.995, 0.0, 6.181], [5.993, 0.0, 7.554], [5.993, 1.998, 8.928], [3.995, 1.998, 10.301], [3.995, 3.995, 0.687], [5.993, 3.995, 2.06], [5.993, 5.993, 3.434], [3.995, 5.993, 4.807], [3.995, 3.995, 6.181], [5.993, 3.995, 7.554], [5.993, 5.993, 8.928], [3.995, 5.993, 10.301]]}, "structure_after_relaxing": {"cell_A": [[7.99, 0.0, 0.0], [0.0, 7.99, 0.0], [0.0, 0.0, 10.999]], "symbols": ["Si", "Si", "Si", "Si", "Si", "Si", "Si", "Si", "Si", "Si", "Si", "Si", "Si", "Si", "Si", "Si", "Si", "Si", "Si", "Sn", "Si", "Sn", "Si", "Sn", "Si", "Si", "Si", "Si", "Si", "Si", "Sn", "Si"], "positions_A": [[0.022, -0.0, 0.688], [1.962, -0.016, 2.089], [1.883, 2.011, 3.317], [0.04, 2.011, 4.75], [0.131, -0.009, 6.032], [1.947, -0.039, 7.556], [1.886, 1.997, 8.835], [0.029, 2.025, 10.323], [0.043, 4.007, 0.712], [1.963, 4.008, 2.09], [1.976, 5.968, 3.437], [0.022, 5.975, 4.778], [0.025, 4.002, 6.128], [1.963, 4.027, 7.563], [1.967, 5.988, 8.972], [0.131, 5.984, 10.435], [3.975, -0.088, 0.812], [6.03, -0.037, 2.063], [6.11, 1.994, 3.343], [3.962, 2.007, 4.761], [3.849, -0.114, 6.164], [6.025, 0.069, 7.463], [6.119, 2.125, 8.925], [3.981, 2.018, 10.327], [3.96, 4.089, 0.838], [6.032, 4.03, 2.067], [6.016, 5.992, 3.465], [3.972, 5.964, 4.793], [3.98, 4.085, 6.258], [6.036, 3.941, 7.464], [5.998, 5.89, 9.078], [3.849, 5.981, 10.45]]}}, "superlattice_before_relaxing": {"cell_A": [[7.99, 0.0, 0.0], [0.0, 7.99, 0.0], [0.0, 0.0, 32.909]], "symbols": ["Si", "Ge", "Ge", "Si", "Si", "Si", "Ge", "Si", "Ge", "Ge", "Si", "Si", "Ge", "Ge", "Si", "Ge", "Ge", "Si", "Ge", "Si", "Ge", "Si", "Ge", "Ge", "Ge", "Ge", "Si", "Ge", "Ge", "Si", "Si", "Ge", "Si", "Ge", "Ge", "Si", "Ge", "Ge", "Si", "Si", "Ge", "Si", "Ge", "Si", "Ge", "Ge", "Si", "Ge", "Si", "Si", "Si", "Si", "Si", "Si", "Si", "Si", "Si", "Si", "Si", "Si", "Si", "Si", "Si", "Si", "Si", "Si", "Si", "Sn", "Si", "Sn", "Si", "Sn", "Si", "Si", "Si", "Si", "Si", "Si", "Sn", "Si", "Si", "Si", "Si", "Si", "Si", "Si", "Si", "Si", "Si", "Si", "Si", "Sn", "Si", "Si", "Si", "Si"], "positions_A": [[7.961, 0.013, 0.684], [1.964, 7.967, 2.058], [1.991, 1.989, 3.477], [7.983, 1.966, 4.831], [7.989, 7.977, 6.154], [1.965, 7.968, 7.505], [1.959, 1.958, 8.893], [7.981, 1.964, 10.279], [7.99, 3.979, 0.656], [1.984, 4.018, 2.086], [1.961, 6.002, 3.445], [7.984, 6.027, 4.776], [7.959, 4.01, 6.126], [1.984, 4.017, 7.532], [1.988, 6.03, 8.861], [7.982, 6.027, 10.222], [4.026, 7.973, 0.711], [6.027, 7.968, 2.057], [6.001, 1.959, 3.448], [4.003, 1.985, 4.806], [3.995, 0.015, 6.182], [6.025, 7.967, 7.503], [6.032, 1.989, 8.862], [4.004, 1.985, 10.254], [3.995, 4.013, 0.684], [6.006, 4.019, 2.084], [6.031, 6.03, 3.418], [4.003, 6.006, 4.749], [4.025, 3.98, 6.154], [6.006, 4.017, 7.529], [6.002, 6.0, 8.833], [4.002, 6.007, 10.192], [7.961, 0.013, 11.625], [1.964, 7.967, 12.998], [1.991, 1.989, 14.418], [7.983, 1.966, 15.772], [7.99, 3.979, 11.597], [1.984, 4.018, 13.026], [1.961, 6.002, 14.385], [7.984, 6.027, 15.717], [4.026, 7.973, 11.652], [6.027, 7.968, 12.998], [6.001, 1.959, 14.389], [4.003, 1.985, 15.747], [3.995, 4.013, 11.624], [6.006, 4.019, 13.025], [6.031, 6.03, 14.359], [4.003, 6.006, 15.69], [0.022, 7.99, 17.099], [1.962, 7.974, 18.5], [1.883, 2.011, 19.728], [0.04, 2.011, 21.161], [0.131, 7.981, 22.443], [1.947, 7.951, 23.967], [1.886, 1.997, 25.246], [0.029, 2.025, 26.734], [0.043, 4.007, 17.123], [1.963, 4.008, 18.501], [1.976, 5.968, 19.848], [0.022, 5.975, 21.189], [0.025, 4.002, 22.539], [1.963, 4.027, 23.974], [1.967, 5.988, 25.383], [0.131, 5.984, 26.847], [3.975, 7.902, 17.223], [6.03, 7.953, 18.474], [6.11, 1.994, 19.754], [3.962, 2.007, 21.172], [3.849, 7.876, 22.576], [6.025, 0.069, 23.874], [6.119, 2.125, 25.336], [3.981, 2.018, 26.738], [3.96, 4.089, 17.249], [6.032, 4.03, 18.478], [6.016, 5.992, 19.876], [3.972, 5.964, 21.204], [3.98, 4.085, 22.669], [6.036, 3.941, 23.875], [5.998, 5.89, 25.489], [3.849, 5.981, 26.861], [0.022, 7.99, 28.098], [1.962, 7.974, 29.498], [1.883, 2.011, 30.726], [0.04, 2.011, 32.16], [0.043, 4.007, 28.122], [1.963, 4.008, 29.499], [1.976, 5.968, 30.847], [0.022, 5.975, 32.188], [3.975, 7.902, 28.222], [6.03, 7.953, 29.473], [6.11, 1.994, 30.753], [3.962, 2.007, 32.171], [3.96, 4.089, 28.248], [6.032, 4.03, 29.477], [6.016, 5.992, 30.874], [3.972, 5.964, 32.203]]}, "superlattice_after_relaxing": {"cell_A": [[7.99, 0.0, 0.0], [0.0, 7.99, 0.0], [0.0, 0.0, 32.909]], "symbols": ["Si", "Ge", "Ge", "Si", "Si", "Si", "Ge", "Si", "Ge", "Ge", "Si", "Si", "Ge", "Ge", "Si", "Ge", "Ge", "Si", "Ge", "Si", "Ge", "Si", "Ge", "Ge", "Ge", "Ge", "Si", "Ge", "Ge", "Si", "Si", "Ge", "Si", "Ge", "Ge", "Si", "Ge", "Ge", "Si", "Si", "Ge", "Si", "Ge", "Si", "Ge", "Ge", "Si", "Ge", "Si", "Si", "Si", "Si", "Si", "Si", "Si", "Si", "Si", "Si", "Si", "Si", "Si", "Si", "Si", "Si", "Si", "Si", "Si", "Sn", "Si", "Sn", "Si", "Sn", "Si", "Si", "Si", "Si", "Si", "Si", "Sn", "Si", "Si", "Si", "Si", "Si", "Si", "Si", "Si", "Si", "Si", "Si", "Si", "Sn", "Si", "Si", "Si", "Si"], "positions_A": [[7.95, 0.0, 0.636], [1.945, 7.951, 2.047], [1.992, 1.99, 3.457], [7.983, 1.965, 4.826], [7.991, 7.987, 6.177], [1.966, 7.973, 7.528], [1.961, 1.956, 8.926], [7.982, 1.962, 10.318], [7.978, 3.995, 0.605], [1.963, 4.039, 2.076], [1.935, 6.004, 3.462], [7.986, 6.029, 4.821], [7.96, 4.0, 6.148], [1.986, 4.013, 7.557], [1.988, 6.032, 8.886], [7.983, 6.027, 10.258], [4.031, 7.862, 0.735], [6.04, 7.946, 2.057], [5.998, 1.958, 3.434], [4.002, 1.985, 4.803], [3.994, 0.018, 6.192], [6.024, 7.972, 7.524], [6.031, 1.988, 8.894], [4.004, 1.982, 10.289], [4.001, 4.129, 0.717], [6.023, 4.042, 2.09], [6.057, 6.034, 3.448], [4.0, 6.008, 4.75], [4.025, 3.979, 6.164], [6.004, 4.013, 7.55], [6.003, 6.001, 8.857], [4.003, 6.009, 10.224], [7.962, 0.012, 11.672], [1.966, 7.966, 13.054], [1.997, 1.989, 14.483], [7.982, 1.987, 15.841], [7.993, 3.978, 11.644], [1.995, 4.016, 13.076], [1.975, 5.997, 14.441], [7.978, 5.997, 15.744], [4.027, 7.975, 11.696], [6.026, 7.968, 13.05], [6.001, 1.961, 14.448], [4.011, 1.981, 15.833], [3.995, 4.01, 11.656], [5.998, 4.015, 13.066], [6.021, 6.024, 14.402], [4.013, 6.005, 15.779], [-0.004, 7.946, 17.117], [1.979, 7.955, 18.451], [1.877, 2.022, 19.649], [0.061, 2.014, 21.133], [0.143, 7.971, 22.402], [1.948, 7.947, 23.941], [1.884, 1.998, 25.214], [0.035, 2.031, 26.707], [-0.019, 4.031, 17.09], [1.981, 4.019, 18.385], [2.008, 5.952, 19.792], [0.031, 5.966, 21.127], [0.034, 4.006, 22.505], [1.963, 4.029, 23.948], [1.968, 5.986, 25.358], [0.141, 5.982, 26.828], [4.006, 8.003, 17.175], [6.019, 7.966, 18.484], [6.12, 1.993, 19.762], [3.944, 2.011, 21.132], [3.844, 7.88, 22.545], [6.029, 0.067, 23.842], [6.121, 2.128, 25.311], [3.975, 2.027, 26.715], [4.02, 3.976, 17.136], [6.017, 4.008, 18.474], [5.988, 5.985, 19.851], [3.969, 5.956, 21.191], [3.977, 4.078, 22.647], [6.04, 3.941, 23.846], [5.997, 5.886, 25.473], [3.839, 5.974, 26.847], [0.026, 7.998, 28.065], [1.956, 7.99, 29.48], [1.878, 1.98, 30.788], [-0.029, 1.962, 32.163], [0.058, 4.004, 28.113], [1.95, 4.003, 29.552], [1.961, 6.017, 30.858], [-0.013, 6.03, 32.193], [3.966, 7.906, 28.192], [6.029, 7.957, 29.42], [6.105, 1.994, 30.693], [4.016, 1.993, 32.174], [3.938, 4.088, 28.253], [6.037, 4.035, 29.438], [6.026, 6.002, 30.82], [4.003, 6.005, 32.14]]}, "run_times": ["r²SCAN+rVV10 relaxation of the 32-atom cell in our DFT code, 2 runs (32 atoms): 12 s each on 16 vCPUs (AMD EPYC, Intel Xeon).", "HSE06 levels of the 32-atom cell in our DFT code, 2 runs (32 atoms): 17 to 31 s each on 16 vCPUs (AMD EPYC, Intel Xeon).", "r²SCAN+rVV10 relaxation of a random cell of 256 atoms in our DFT code, 8 runs (256 atoms): 85 to 239 s each on 32 vCPUs (AMD EPYC, Intel Xeon).", "HSE06 levels of a random cell of 256 atoms in our DFT code, 5 runs (256 atoms): 18 to 22 s each on one H100.", "HSE06 levels of a random cell of 256 atoms in our DFT code, 3 runs (256 atoms): 14 to 17 s each on one H200."]}